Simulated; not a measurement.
{"formula": "Y5Ru2Au", "space_group": "I4/mcm", "property": "relaxed structure and formation energy", "method": {"name": "r²SCAN", "program": "dft", "known_error": "On alloys and other crystals with few anions or none in our tests, it missed measured formation enthalpies by 0.05 eV per atom and volumes by 1.5% on average. Its competing phases and elements may have used any of our builds. Put on one zero, their energies agreed within 0.13 meV per atom in nine of ten, but about one magnetic run in fifty ended in another state."}, "notes": ["A learned potential took the relaxation's first steps, and DFT finished it. No distortion of lower symmetry was looked for, except any that an order of spins or orbitals brings, so the crystal may be unstable against one.", "The values with spin–orbit coupling rest on a further run, with no atom moved. All the others leave it out.", "The hull is built from a list of measured and predicted phases of these elements, in the same method. Most of those were relaxed by a learned potential and then loosely by DFT, which in a few left the potential's cell as it was.", "In our tests the cohesive energies of 22 transition metals missed by 0.4 eV per atom on average, and a compound carries its elements' errors in proportion.", "The states at the Fermi level are averaged over about 0.1 eV.", "A label such as Y1 counts that element's sites, in the structure's order.", "The formation energy is relative to hcp Y (ferromagnetic in r²SCAN, unlike the real metal; the moments lower that metal by about 40 meV per Y atom), hcp Ru and fcc Au.", "Our list of phases has no other structure of this formula, so none was compared."], "structure": {"cell": {"a": 7.582, "c": 13.499}, "sites": [["Y", "4c", 0, 0, 0], ["Y", "16l", 0.1657, 0.6657, 0.1364], ["Ru", "8h", 0.3636, 0.8636, 0], ["Au", "4a", 0, 0, 0.25]], "relaxed_in": "r²SCAN", "before_relaxation": {"source": "a calculated one from the Alexandria database", "space_group": "I4/mcm", "cell": {"a": 7.665, "c": 13.352}, "sites": [["Y", "4c", 0, 0, 0], ["Y", "16l", 0.1621, 0.6621, 0.1367], ["Ru", "8h", 0.3609, 0.8609, 0], ["Au", "4a", 0, 0, 0.25]]}}, "values": {"formation_energy_eV_per_atom": -0.481, "energy_above_hull_meV_per_atom": 11, "cohesive_energy_eV_per_atom": 5.06, "band_gap_eV": 0.0, "states_at_fermi_level_per_eV_per_atom": 0.79, "unenhanced_sommerfeld_coefficient_mJ_per_K2_per_mol_of_atoms": 1.85, "density_g_per_cm3": 7.22, "volume_Å3_per_atom": 24.25, "magnetic_order": "none", "formation_energy_with_spin_orbit_eV_per_atom": -0.49, "band_gap_with_spin_orbit_eV": 0.0, "states_at_fermi_level_with_spin_orbit_per_eV_per_atom": 0.74, "dimensions_of_bonding": 3, "is_polar": false, "nearest_neighbours_Å": {"Y–Ru": 2.81, "Y–Au": 3.22}, "neighbours": {"Y1": "4 Ru at 2.94 Å, 2 Au at 3.37 Å and 8 Y at 3.38 Å", "Y2": "3 Ru (1 at 2.81 and 2 at 2.95 Å), 2 Au at 3.22 Å and 5 Y at 3.38 to 3.68 Å", "Ru": "8 Y (2 at 2.81, 2 at 2.94 and 4 at 2.95 Å) and 1 Ru at 2.93 Å", "Au": "10 Y (8 at 3.22 and 2 at 3.37 Å)"}, "lowest_mixture_of_other_formulas": [{"formula": "Y5Ru2", "space_group": "C2/c", "share_of_atoms": 0.583, "formation_energy_eV_per_atom": -0.323, "structure_is_from": "the Materials Project"}, {"formula": "Y2RuAu", "space_group": "P4/mmm", "share_of_atoms": 0.333, "formation_energy_eV_per_atom": -0.671, "structure_is_from": "Alexandria"}, {"formula": "YAu", "space_group": "Cmcm", "share_of_atoms": 0.083, "formation_energy_eV_per_atom": -0.957, "structure_is_from": "the Materials Project"}], "energy_above_that_mixture_meV_per_atom": 11}, "notes_on_the_results": {"notes": ["No lower state came from starting with parallel or opposed spins."]}, "run_times": {"relaxation_and_ground_state": ["The learned potential PET-MAD, first guess at the structure, which DFT may not use (16 atoms): 10 s on 4 vCPUs (Intel Xeon).", "r²SCAN single point, 3 runs (16 atoms): from 17 s (5×5×5 k-mesh, light settings) to 28 s (245 k-points) on 4 vCPUs (AMD EPYC), summing to 63 s.", "r²SCAN single point, 8 runs (16 atoms, 5×5×5 k-mesh, spin-polarised, light settings): 8 to 21 s each on 16 vCPUs, summing to 2.1 min.", "r²SCAN relaxation, 3 runs (16 atoms, 5×5×5 k-mesh): from 9 s (2 steps) to 39 s (spin-polarised, 8 steps) on 16 vCPUs (AMD EPYC), summing to 85 s.", "r²SCAN single point with band energies (16 atoms, 147 k-points, bands at 70 k-points): 18 s on 16 vCPUs (AMD EPYC).", "r²SCAN single point with density of states (16 atoms, 75 k-points, 600-point k-mesh for the density of states): 12 s on 16 vCPUs (AMD EPYC).", "r²SCAN+SOC single point with density of states (16 atoms, 75 k-points, 600-point k-mesh for the density of states): 44 s on 16 vCPUs (AMD EPYC).", "Together these used 82 vCPU-minutes."]}}